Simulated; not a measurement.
{"formula": "TaW7", "space_group": "Im-3m", "property": "core-level shift in X-ray photoemission", "of": {"line": "Ta 4f", "reference": "tantalum, in space group 229"}, "method": {"name": "r²SCAN without spin–orbit coupling, with a core electron lifted to the Fermi level on one atom in a supercell of 32 atoms, and the valence electrons relaxed (ΔSCF). Our own script subtracts the reference crystal's result", "program": "VASP 6.6.1", "known_error": "In our tests on 43 lines of metals it missed the measured shifts by 0.3 eV on average, and Pd's and Pt's in intermetallics were about 0.6 too high."}, "notes": ["A positive shift is a higher binding energy than the reference's. The initial-state part is from the level's depth in the ground state, and the screening part is positive where the hole is screened less well than in the reference. Satellites, vibrations and surfaces are left out.", "The level's depth is from the crystal's own cell, and the screening part from two runs of the supercell with the same settings, with the hole and without. There the hole's atom is a species of its own, and the others may have softer PAW files.", "The reference was calculated at its measured structure."], "structure": {"cell": {"a": 6.361}, "sites": [["Ta", "2a", 0, 0, 0], ["W", "6b", 0, 0.5, 0.5], ["W", "8c", 0.25, 0.25, 0.25]], "relaxed_in": "r²SCAN", "starting_structure": "an ordered model of a disordered alloy, made by putting other elements into a structure from the Materials Project or the Crystallography Open Database and relaxing it with the learned potential PET-OMat"}, "values": {"binding_energy_from_the_fermi_level_eV": 22.25, "binding_energy_shift_eV": 0.65, "initial_state_part_eV": 0.36, "screening_part_eV": 0.29, "counted_from": "the Fermi level", "reference_counted_from": "the Fermi level"}, "ground_state": {"method": "r²SCAN", "program": "our DFT code", "energy_above_hull_meV_per_atom": 2, "magnetic_order": "none"}, "run_times": {"this_property": ["VASP, r²SCAN ground state with its core levels, 2 runs: 19 s (1 atom, 23×23×23 k-mesh) and 44 s (8 atoms, 9×9×9 k-mesh) on 16 vCPUs (AMD EPYC).", "VASP, r²SCAN ΔSCF core-level binding energy from a ground state and a core-hole run, 2 runs (4×4×4 k-mesh): 5.0 min (27 atoms) and 6.0 min (32 atoms) on 16 vCPUs.", "Together these used 3.2 vCPU-hours.", "Its runs, timed or not, include those on its reference."]}}